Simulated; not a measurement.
{"formula": "AgSnBr3", "space_group": "P2_1/m", "property": "relaxed structure and formation energy", "method": {"name": "r²SCAN+rVV10", "program": "dft", "known_error": "On layered crystals in our tests, it missed measured formation enthalpies by 0.08 eV per atom and volumes by 1.9% on average. Its competing phases and elements may have used any of our builds. Put on one zero, their energies agreed within 0.13 meV per atom in nine of ten, but about one magnetic run in fifty ended in another state."}, "notes": ["The values with spin–orbit coupling rest on a further run, with no atom moved. All the others leave it out.", "The hull is built from a list of measured and predicted phases of these elements, in the same method. Most of those were relaxed by a learned potential and then loosely by DFT, which in a few left the potential's cell as it was.", "In our tests the cohesive energies of 22 transition metals missed by 0.4 eV per atom on average, and a compound carries its elements' errors in proportion.", "A label such as Br1 counts that element's sites, in the structure's order.", "The formation energy is relative to fcc Ag, grey Sn and solid Br₂.", "r²SCAN+rVV10 puts Cu's and Ag's filled d levels too high, so such a compound's gap is typically 1 to 2 eV too narrow, and can close."], "caution": "Some of these results are doubtful; see the notes after them.", "structure": {"cell": {"a": 5.974, "b": 4.185, "c": 11.823, "beta": 101.66}, "sites": [["Ag", "2e", 0.2209, 0.25, 0.4339], ["Sn", "2e", 0.321, 0.25, 0.8101], ["Br", "2e", -0.1433, 0.25, 0.7283], ["Br", "2e", 0.7027, 0.25, 0.4003], ["Br", "2e", 0.7723, 0.25, 1.0443]], "relaxed_in": "r²SCAN+rVV10", "before_relaxation": {"source": "a calculated one from the Alexandria database", "space_group": "P2_1/m", "cell": {"a": 7.699, "b": 4.448, "c": 10.341, "beta": 90.63}, "sites": [["Ag", "2e", 0.1252, 0.25, 0.3865], ["Sn", "2e", 0.4024, 0.25, 0.8309], ["Br", "2e", 0.0702, 0.25, 0.6603], ["Br", "2e", 0.4617, 0.25, 0.3323], ["Br", "2e", 0.7243, 0.25, 0.9873]]}}, "values": {"formation_energy_eV_per_atom": -0.653, "energy_above_hull_meV_per_atom": 20, "cohesive_energy_eV_per_atom": 2.87, "band_gap_eV": 2.55, "gap_is_direct": false, "least_direct_gap_eV": 2.69, "density_g_per_cm3": 5.35, "volume_Å3_per_atom": 28.95, "magnetic_order": "none", "formation_energy_with_spin_orbit_eV_per_atom": -0.644, "band_gap_with_spin_orbit_eV": 2.49, "least_direct_gap_with_spin_orbit_eV": 2.64, "dimensions_of_bonding": 2, "is_polar": false, "nearest_neighbours_Å": {"Sn–Br": 2.75, "Ag–Br": 2.81}, "neighbours": {"Ag": "6 Br at 2.81 to 3.04 Å [AgBr₆ octahedron, angles 84 to 96°]", "Sn": "7 Br (3 at 2.75 to 2.84 and 4 at 3.23 to 3.53 Å)", "Br1": "1 Sn at 2.75 Å and 2 Ag at 2.81 Å", "Br2": "4 Ag (2 at 2.84, 1 at 2.98 and 1 at 3.04 Å) and 2 Sn at 3.23 Å", "Br3": "3 Sn (2 at 2.84 and 1 at 3.45 Å, the nearest two 95° apart)"}, "shortest_distances_of_other_pairs_Å": {"Ag–Ag": 3.93}, "lowest_mixture_of_other_formulas": [{"formula": "SnBr2", "space_group": "Pnma", "share_of_atoms": 0.6, "formation_energy_eV_per_atom": -0.832, "structure_is_from": "the Materials Project"}, {"formula": "AgBr", "space_group": "Fm-3m", "share_of_atoms": 0.4, "formation_energy_eV_per_atom": -0.436, "structure_is_from": "the Materials Project"}], "energy_above_that_mixture_meV_per_atom": 20}, "notes_on_the_results": {"notes": ["DFT reaches this structure both by itself and after a learned potential has taken the relaxation's first steps. No distortion of lower symmetry was looked for, except any that an order of spins or orbitals brings, so the crystal may be unstable against one.", "The crystal's relaxation moved far from the starting structure.", "Through its 6 Br, Ag shares edges with 6 Ag and 5 Sn, and corners with 2 Ag (Ag–Br–Ag 165°) and 2 Sn. Through its 7 Br, Sn shares edges with 5 Ag and 4 Sn, and corners with 2 Ag and 2 Sn.", "The strongest bonds, judged by their lengths, form layers, and the shortest contact between those is Sn–Br at 3.45 Å.", "No moments survive from a start with parallel spins.", "The band gap is indirect, from a point near k = (0.5, 0.2, 0) to a point near k = (0.16, 0, 0.39). The least direct gap lies at a point near k = (0.16, 0, 0.39). Here k is in the reciprocal axes of the conventional cell."]}, "run_times": {"relaxation_and_ground_state": ["The learned potential PET-MAD, first guess at the structure, which DFT may not use (10 atoms): 13 s on 4 vCPUs (AMD EPYC).", "r²SCAN+rVV10 single point, 3 runs (10 atoms): from 9 s (24 k-points) to 24 s (36 k-points, spin-polarised) on 4 vCPUs (Intel Xeon), summing to 56 s.", "r²SCAN+rVV10 relaxation, 4 runs (10 atoms): from 4 s (144 k-points, 2 steps) to 38 s (24 k-points, 17 steps) on 16 vCPUs, summing to 66 s.", "r²SCAN+rVV10 relaxation (10 atoms, 24 k-points, 2 steps): 11 s on 4 vCPUs (Intel Xeon).", "r²SCAN+rVV10 single point with band energies (10 atoms, 36 k-points, bands at 95 k-points): 30 s on 16 vCPUs (Intel Xeon).", "r²SCAN+rVV10 single point with band energies (10 atoms, 36 k-points, bands at 26 k-points): 21 s on 4 vCPUs (Intel Xeon).", "r²SCAN+rVV10+SOC single point with band energies (10 atoms, 24 k-points, bands at 16 k-points): 13 s on 16 vCPUs (Intel Xeon).", "Together these used 36 vCPU-minutes."]}}